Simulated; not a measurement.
{"formula": "Rh2Pt8Sn", "space_group": "C2/m", "property": "relaxed structure and formation energy", "method": {"name": "r²SCAN", "program": "our DFT code", "known_error": "On alloys and other crystals with few anions or none in our tests, it missed measured formation enthalpies by 0.05 eV per atom and volumes by 1.5% on average. Its competing phases and elements may have used any of our builds. Put on one zero, their energies agreed within 0.13 meV per atom in nine of ten, but about one magnetic run in fifty ended in another state."}, "notes": ["A learned potential took the relaxation's first steps, and DFT finished it. No distortion of lower symmetry was looked for, except any that an order of spins or orbitals brings, so the crystal may be unstable against one.", "The values with spin–orbit coupling rest on a further run, with no atom moved and the spins started along c. All the others leave it out. In our tests on six compounds, our DFT code and VASP differed by 0.01 eV per atom on average in the coupling's effect on the formation energy.", "The hull is built from a list of measured and predicted phases of these elements, in the same method. Most of those were relaxed by a learned potential and then loosely by DFT, which in a few left the potential's cell as it was.", "In our tests the cohesive energies of 22 transition metals missed by 0.4 eV per atom on average, and a compound carries its elements' errors in proportion.", "The states at the Fermi level are averaged over about 0.1 eV.", "A label such as Pt1 counts that element's sites, in the structure's order.", "The formation energy is relative to fcc Rh, fcc Pt and grey Sn.", "Our list of phases has no other structure of this formula, so none was compared.", "r²SCAN puts grey tin, the reference for Sn, about 0.1 eV per atom too far below white tin, the metal (against the real difference in Mehl et al., arXiv:2010.07168). So a metal's formation energy can be about 0.1 eV too high for each Sn atom, as our fit to measured intermetallics also finds, with a wide scatter. That changes its energy above the hull only where elemental Sn is a competing phase.", "The magnetic orders were compared without spin–orbit coupling, which is strong on Rh, and can change which is lowest.", "r²SCAN can give a metal moments that are too large, or that the real one lacks, and can choose the wrong order."], "values": {"formation_energy_eV_per_atom": -0.122, "energy_above_hull_meV_per_atom": 37, "cohesive_energy_eV_per_atom": 5.54, "band_gap_eV": 0.0, "states_at_fermi_level_per_eV_per_atom": 1.05, "unenhanced_sommerfeld_coefficient_mJ_per_K2_per_mol_of_atoms": 2.47, "density_g_per_cm3": 18.45, "volume_Å3_per_atom": 15.43, "magnetic_order": "ferromagnetic", "kind_of_order_is_decided_in_this_method": true, "net_moment_μB_per_formula_unit": 3.25, "formation_energy_with_spin_orbit_eV_per_atom": -0.109, "band_gap_with_spin_orbit_eV": 0.0, "states_at_fermi_level_with_spin_orbit_per_eV_per_atom": 1.12, "dimensions_of_bonding": 3, "is_polar": false, "nearest_neighbours_Å": {"Rh–Pt": 2.72, "Pt–Pt": 2.75, "Pt–Sn": 2.8}, "neighbours": {"Rh": "10 Pt at 2.72 to 2.81 Å and 2 Rh at 2.78 Å [cuboctahedron]", "Pt1": "3 Rh (2 at 2.74 and 1 at 2.77 Å), 8 Pt at 2.75 to 2.89 Å and 1 Sn at 2.80 Å [cuboctahedron]", "Pt2": "8 Pt at 2.75 to 2.83 Å, 3 Rh (1 at 2.79 and 2 at 2.81 Å) and 1 Sn at 2.80 Å [cuboctahedron]", "Pt3": "3 Rh (1 at 2.72 and 2 at 2.79 Å), 7 Pt at 2.75 to 2.85 Å and 2 Sn at 2.83 Å [cuboctahedron]", "Pt4": "1 Rh at 2.74 Å, 9 Pt at 2.79 to 2.85 Å and 2 Sn at 2.81 Å [cuboctahedron]", "Sn": "12 Pt (4 at 2.80, 4 at 2.81 and 4 at 2.83 Å) [cuboctahedron]"}, "shortest_distances_of_other_pairs_Å": {"Sn–Sn": 3.94, "Rh–Sn": 3.99}, "lowest_mixture_of_other_formulas": [{"formula": "RhPt3", "space_group": "I4/mmm", "share_of_atoms": 0.364, "formation_energy_eV_per_atom": -0.025, "structure_is_from": "the Materials Project"}, {"formula": "Pt3Sn", "space_group": "Pm-3m", "share_of_atoms": 0.364, "formation_energy_eV_per_atom": -0.393, "structure_is_from": "the Materials Project"}, {"formula": "RhPt2", "space_group": "Immm", "share_of_atoms": 0.273, "formation_energy_eV_per_atom": -0.028, "structure_is_from": "Alexandria"}], "energy_above_that_mixture_meV_per_atom": 37}, "structure": {"cell": {"a": 14.255, "b": 3.944, "c": 6.255, "beta": 105.17}, "sites": [["Rh", "4i", 0.275, 0, 0.3677], ["Pt", "4i", 0.0942, 0, 0.4532], ["Pt", "4i", 0.1835, 0, 0.9144], ["Pt", "4i", 0.3611, 0, 0.8107], ["Pt", "4i", 0.4523, 0, 0.275], ["Sn", "2a", 0, 0, 0]], "relaxed_in": "r²SCAN", "before_relaxation": {"source": "a calculated one from the Alexandria database", "space_group": "C2/m", "cell": {"a": 14.312, "b": 3.991, "c": 6.306, "beta": 105.51}, "sites": [["Rh", "4i", 0.2755, 0, 0.3684], ["Pt", "4i", 0.094, 0, 0.4532], ["Pt", "4i", 0.1834, 0, 0.9132], ["Pt", "4i", 0.3614, 0, 0.8122], ["Pt", "4i", 0.4532, 0, 0.2753], ["Sn", "2a", 0, 0, 0]]}}, "run_times": {"relaxation_and_ground_state": ["The learned potential PET-MAD, first guess at the structure, which DFT may not use (11 atoms): 11 s on 4 vCPUs (Intel Xeon).", "Our DFT code, r²SCAN single point, 2 runs (11 atoms): 17 s (200 k-points, light settings) and 26 s (72 k-points, spin-polarised) on 4 vCPUs (AMD EPYC).", "Our DFT code, r²SCAN single point, 18 runs (spin-polarised): from 10 s (11 atoms, 200 k-points, light settings) to 56 s (44 atoms, 50 k-points, light settings) on 16 vCPUs, summing to 7.5 min.", "Our DFT code, r²SCAN relaxation, 2 runs (spin-polarised, 5 steps): 27 s (11 atoms, 225 k-points) and 31 s (22 atoms, 120 k-points) on 16 vCPUs (AMD EPYC).", "Our DFT code, r²SCAN single point (11 atoms, 200 k-points, spin-polarised, light settings): 74 s on 16 vCPUs (AMD EPYC).", "Our DFT code, r²SCAN single point with band energies (11 atoms, 588 k-points, bands at 383 k-points, spin-polarised): 43 s on 16 vCPUs (AMD EPYC).", "Our DFT code, r²SCAN single point with density of states (11 atoms, 135 k-points, 1,080-point k-mesh for the density of states, spin-polarised): 24 s on 16 vCPUs (AMD EPYC).", "Our DFT code, r²SCAN+SOC single point with density of states (11 atoms, 135 k-points, 1,080-point k-mesh for the density of states): 96 s on 16 vCPUs (Intel Xeon).", "Together these used 3.4 vCPU-hours."]}}